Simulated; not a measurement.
{"formula": "La6CoZn2", "space_group": "P-62m", "property": "optical response and colour of a metal", "method": {"name": "r²SCAN", "program": "dft", "known_error": "In our tests on 21 metals, its reflectance near 633 nm missed the measured one by 4 percentage points in the median, but by 19 to 28 in copper, TiN and AuAl₂, and in an earlier test by 38 in VN."}, "notes": ["The spectrum is that of independent particles, without local fields or spin–orbit coupling. The free electrons' damping isn't calculated, but taken as 0.1 eV. The transitions between bands are smeared by 0.1 eV, and their lifetimes, which would smooth peaks and dips, are left out.", "A reflectance is a flat surface's at normal incidence, and the colour is that of its mirror reflection in daylight. They and ε are means over polarisations. The film is free-standing and has that mean ε, and the sunlight is AM1.5G. The sphere is far smaller than the wavelength, and a value for a range is a mean over photon energy.", "r²SCAN misplaces the f levels of La, so the transitions from or to them are unreliable.", "The lowest plasmon is taken as the first energy at which ε₁ rises through zero with an ε₂ under 2, or under 5 if that zero is sharp. The strongest peak of energy loss can lie far higher. Over 8 eV ε₁ often grazes zero, so the plasmon can be many eV wide, and another zero could have counted. Its energy hasn't been tested against measurement.", "The remaining notes are on the crystal's structure and ground state.", "r²SCAN puts the magnetic metals Cr, Fe and Co too low in energy beside many of their compounds, so one that has been made can seem unstable, most of all where that element is among its competing phases."], "structure": {"cell": {"a": 8.765, "c": 3.829}, "sites": [["La", "3f", 0.4114, 0, 0], ["La", "3g", 0.7693, 0, 0.5], ["Co", "1a", 0, 0, 0], ["Zn", "2d", "1/3", "2/3", 0.5]], "relaxed_in": "r²SCAN", "starting_structure": "a calculated one from the Alexandria database"}, "values": {"unscreened_plasma_energy_of_free_electrons_eV": 2.57, "least_unscreened_plasma_energy_over_polarisations_eV": 2.13, "polarisation_of_plasmon_and_onset": "along c", "lowest_plasmon_eV": 10.94, "interband_onset_eV": null, "reflectance_percent": {"450 nm": 64, "550 nm": 69, "633 nm": 69, "650 nm": 69}, "permittivity_at_633_nm": {"ε1": -14, "ε2": 24}, "interband_ε2": {"0.5 eV": 91, "0.75 eV": 82, "1 eV": 67, "1.25 eV": 45, "1.5 eV": 35, "2 eV": 23, "3 eV": 9.2, "5 eV": 5.3}, "plasmonic_quality_−ε1/ε2_at_633_nm": 0.59, "colour_CIELAB": {"L*": 86, "a*": 0, "b*": 3, "C*": 3}, "sunlight_absorbed_by_an_opaque_piece_percent": 30, "daylight_through_a_10_nm_film_percent": 22, "width_of_hyperbolic_range_eV": 0.0, "absorption_of_a_small_sphere_in_water_um2_per_um3": {"400 to 700 nm": 16, "700 to 1350 nm": 3.4}, "mean_interband_ε2_from_800_to_2500_nm": 64}, "ground_state": {"method": "r²SCAN", "program": "dft", "energy_above_hull_meV_per_atom": 53, "magnetic_order": "none"}, "notes_on_the_results": {"notes": ["The free electrons' plasma energy is 2.57 eV (2.1 across c and 3.3 along c). The plasmon is given for light polarised along c, where the crystal conducts best. With the transitions between bands, the lowest plasmon lies at 10.94 eV, where that polarisation's ε₁ rises through zero and ε₂, with the free electrons' part, is 0.58.", "For light polarised along c, the ε₂ of the transitions between bands is already over 1 at 0.3 eV, the lowest energy that is looked at, so no onset is given. A clear window, in which it stays under 1 just above the plasmon, is looked for only where the plasmon lies under 5 eV.", "At 633 nm, depending on the polarisation, it reflects 66% across c and 75% along c, a contrast of 9 points.", "The absorption of a small sphere of it in water has no strong, clear peak between 0.5 and 5 eV, but rises to 102 μm² per μm³ by 5 eV. The sphere's plasmon needs ε₁ near −3.5 and a small ε₂.", "From 0.42 eV to 0.86 eV, ε₁ is negative for one polarisation and positive for another. But to count as hyperbolic it has to be larger in size than ε₂ in both, and no such range is 0.05 eV wide. Within that stretch it comes nearest at 0.46 eV, where ε is 11 + 91i across c and −13 + 113i along c."]}, "run_times": {"this_property": ["r²SCAN single point with independent-particle optics (9 atoms, 275 k-points, 202 bands, k·p interpolation between the k-points): 2.9 min on 4 vCPUs (AMD EPYC)."]}}